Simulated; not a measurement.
{"formula": "PtAgIn4", "space_group": "P4/mmm", "property": "orbital make-up of the electronic states", "method": {"name": "r²SCAN, with Löwdin's projections of the states", "program": "our DFT code", "known_error": "In our tests on 61 crystals, our DFT code and VASP agreed within 0.05 eV on a centre and 1 point on a share nine times in ten, but another choice of orbitals often changes a share by 10 to 60% of itself, and typically moves a centre by 0.1 eV, or by 0.3 for an early metal's d and 0.7 for a metal's p."}, "notes": ["Our DFT code projects the states on free atoms' orbitals, made orthogonal by Löwdin's method, and our own script averages over energy, so counts and shares are approximate.", "A shell's centre is the mean energy of the middle 80% of its filled states, over all its element's atoms, and its marks are the means around their 10% and 90% points. Its count includes its share of the bonds, so a formally empty shell has one too.", "Energies are from the Fermi level, and states are counted down to −12 eV, or −17 for In 5s and In 5p. A shell may have gaps between its marks, so its centre is a mean and needn't be a level. Weight in a distant band can pull a mark far out, and the centre too.", "Densities of states are of both spins, and are converged to about 5%, except beside narrow peaks and in dips. Those at the Fermi level are averaged over about 0.1 eV, so beside a steep edge they take in its tail.", "The rest of the states lies in shells that aren't named, such as most elements' outer s, or in no orbital, as between the atoms. Most metals' empty p shells aren't projected on, so their neighbours' counts and shares take in part of that weight.", "These states are calculated without spin–orbit coupling, which would split In 5p and Pt 5d."], "structure": {"cell": {"a": 4.592, "c": 6.5}, "sites": [["Pt", "1a", 0, 0, 0], ["Ag", "1d", 0.5, 0.5, 0.5], ["In", "4i", 0, 0.5, 0.2418]], "relaxed_in": "r²SCAN", "starting_structure": "a calculated one from the Alexandria database"}, "values": {"filled_shells": {"Pt 5d": {"electrons_per_atom": 9.0, "centre_eV": -3.5, "lower_mark_eV": -5.0, "upper_mark_eV": -2.0}, "Ag 4d": {"electrons_per_atom": 9.7, "centre_eV": -5.63, "lower_mark_eV": -6.3, "upper_mark_eV": -4.8}, "In 5s": {"electrons_per_atom": 1.2, "centre_eV": -5.67, "lower_mark_eV": -8.6, "upper_mark_eV": -1.4}, "In 5p": {"electrons_per_atom": 2.0, "centre_eV": -3.37, "lower_mark_eV": -7.4, "upper_mark_eV": -0.5}}, "states_at_the_fermi_level_per_eV_per_atom": 0.33, "mean_states_per_eV_per_atom_in_ranges_from_the_fermi_level": {"−1.5 to 0 eV": 0.41, "−0.3 to 0 eV": 0.36, "0 to 0.3 eV": 0.32, "0 to 1.5 eV": 0.31}, "shares_at_the_fermi_level_percent": {"In 5p": 65, "In 5s": 16, "Pt 5d": 9, "Ag 4d": 2, "the rest": 7}, "states_at_the_fermi_level_per_eV_per_atom_of_its_element": {"Pt 5d": 0.18, "Ag 4d": 0.048, "In 5s": 0.079, "In 5p": 0.32}}, "ground_state": {"method": "r²SCAN", "program": "our DFT code", "energy_above_hull_meV_per_atom": 9, "magnetic_order": "none"}, "notes_on_the_results": {"notes": ["Within 1.5 eV of the Fermi level the density of states, per eV and atom and averaged over about 0.1 eV, is highest (0.48) at −1.40 eV. Within 1.5 eV of the Fermi level it is lowest (0.26) at the upper end of that range."]}, "run_times": {"this_property": ["Our DFT code, r²SCAN single point with density of states (6 atoms, 384 k-points, 1,960-point k-mesh for the density of states): 32 s on 4 vCPUs (AMD EPYC)."]}}